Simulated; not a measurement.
{"formula": "HfSe3", "space_group": "P2_1/m", "property": "point defect", "of": {"defect": "Se vacancy", "site": ["Se", "2e", 0.6117, 0.25, 0.8307]}, "method": {"name": "r²SCAN+rVV10 supercell at one k-point, searched from several starting structures in PBEsol, corrected for its size, and set against HSE06's band edges", "program": "VASP 6.6.1, with our DFT code for the band edges and the permittivity, and pydefect 0.10.1 for the correction", "known_error": "Seven anion vacancies' levels were 0.6 eV from measured ones on average; formation energies were 0.5 eV off for Schottky and Frenkel pairs, nearly all in halides, and a like calculation of neutral oxygen vacancies was 0.8 eV off."}, "notes": ["Only the nearest neighbours are listed, so longer bonds may be left out.", "The remaining notes are on the crystal's structure and ground state.", "With spin–orbit coupling a gap in r²SCAN+rVV10 is usually too narrow, so it needn't be nearer the real one than the gap without."], "caution": "The crystal's structure or ground state is in some doubt; see the notes after the results.", "structure": {"cell": {"a": 5.404, "b": 3.726, "c": 9.464, "beta": 97.66}, "sites": [["Hf", "2e", 0.214, 0.25, 0.3435], ["Se", "2e", 0.047, 0.25, 0.8259], ["Se", "2e", 0.6117, 0.25, 0.8307], ["Se", "2e", 0.7372, 0.25, 0.4469]], "relaxed_in": "r²SCAN+rVV10", "starting_structure": "a calculated one from the Materials Project"}, "values": {"host_band_gap_eV": 0.94, "stable_charges": [0], "transition_levels": [], "formation_energy_with_fermi_level_at_valence_band_top_eV": {"0": 0.63}, "formation_energy_with_fermi_level_in_mid_gap_eV": 0.63, "growth_for_these_energies": {"favours_the_defect": "most", "chemical_potentials_from_elements_at_0_K_eV": {"Se": -0.06}, "in_equilibrium_with": ["solid HfSe₂ from the Materials Project"]}, "opposite_growth": {"chemical_potentials_from_elements_at_0_K_eV": {"Se": 0.0}, "in_equilibrium_with": ["elemental Se"], "adds_to_formation_energy_eV": 0.06}}, "ground_state": {"method": "r²SCAN+rVV10", "program": "our DFT code", "energy_above_hull_meV_per_atom": 0, "magnetic_order": "none"}, "notes_on_the_results": {"notes": ["Charges from +2 to −2 were calculated, in a supercell of 48 atoms whose images lie 10.3 Å apart. There, at one mean-value k-point, away from Γ, VASP relaxed twelve defect structures with PBEsol, and then, with r²SCAN+rVV10, the best at each charge that the defect held. A relaxation stops, often at its first step in the second functional, once it is predicted to gain under 4 meV more in the first or 8 meV in the second, and that gain is counted. One that runs out of steps may have up to 50 meV left. The size correction (after Kumagai and Oba) uses a static permittivity of 6.7 to 16.5 by axis. Of three sites it is on the one that is lowest at a charge of 0, by 0.00 and 2.62 eV in PBEsol. Its other charges were started only there, and on another site its levels may differ.", "Aligned by the mean electrostatic potential, HSE06's valence-band top lies 0.20 eV below r²SCAN+rVV10's, and its conduction-band bottom 0.22 eV above r²SCAN+rVV10's, whose gap is 0.52 eV with the supercell's settings. These values leave out spin–orbit coupling, which narrows the ground state's gap by 0.11 eV. Unless it is said below, a deep level stays put while those edges move, so its depth changes by that edge's shift.", "The defect is neutral at every Fermi level, with no level in the gap.", "At a charge of 0, one Se atom nearby moves 1.2 Å, to lie between two empty sites, and then has 2 Hf at 2.55 Å.", "The remaining notes are on the crystal's structure and ground state.", "At its size, the gap in r²SCAN+rVV10 is typically 20 to 40% too narrow, by our tests, and can be under half the real one."]}, "run_times": {"this_property": ["Our DFT code, r²SCAN single point, 2 runs (8 atoms): 7 s (48 k-points) and 14 s (210 k-points) on 4 vCPUs (AMD EPYC).", "Our DFT code, r²SCAN single point with band energies (8 atoms, 126 k-points, bands at 191 k-points): 7 s on 16 vCPUs (AMD EPYC).", "Our DFT code, r²SCAN single point with band energies, 3 runs (8 atoms): from 10 s (126 k-points, bands at 19 k-points) to 12 s (126 k-points, bands at 24 k-points) on 4 vCPUs (AMD EPYC), summing to 33 s.", "Our DFT code, HSE06 single point with band energies (8 atoms, 80 k-points, bands at 4 k-points): 2.0 min on 16 vCPUs (Intel Xeon).", "Our DFT code, r²SCAN DFPT Γ-point phonons, permittivity and Born charges with their ground state (8 atoms, 126 k-points, 840-point k-mesh for the density and further k-points of its own for the field's response): 11 min on 16 vCPUs (AMD EPYC).", "pydefect, finite-size charge corrections, 8 runs: 2 to 3 s each on 4 vCPUs (AMD EPYC), summing to 17 s.", "Its runs, timed or not, include those on the perfect crystal, and any on an element, but not those behind its hull of competing phases."]}}